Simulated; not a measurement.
{"what": "Modifying a surface, as before an etch: added H, on bare Ge(100), with buckled dimers (p(2×2))", "coverage": "16 H atoms in the cell, which is 12.5 per nm², or 2 for each (1×1) cell of the unreconstructed face", "series": "The coverage changes, through 2, 4, 6, 8, 10, 12 and 16 in the cell.", "method": "Plane-wave PAW DFT in our DFT code, with a smooth cutoff centred on 570 eV, a Γ-centred 3×3 mesh, a dipole correction, and Gaussian smearing of 0.02 eV, extrapolated to zero. Slabs and gases were relaxed in r²SCAN+rVV10. RPBE, rev-vdW-DF2 and HSE06 are single points on the r²SCAN+rVV10 structures and lattice, and of those only rev-vdW-DF2 has dispersion. The cell keeps the untreated lattice, so a modified layer can be strained. Energies have no zero-point, thermal or spin–orbit terms, and none is a barrier. Each slab's energy had a search for lower electronic states, spin-polarised ones included (a lighter one in HSE06). Each gas is the lowest of a few shapes, in each functional's own lowest spin, which needn't be the measured ground state.", "starting_surface": "Ge₅₆H₁₆, over 128.0 Å². The slab was cut from the bulk crystal, with 7 atomic layers and an H-capped back. The lowest 2 layers and their H are held. The p(2×2) buckling stands in for the real face's closely related c(4×2).", "search": "Basin hopping with short anneals, on the learned potentials PET-MAD-XS and PET-MAD-S (1.6), which have no spin, tried 18,400 structures, with the added atoms on the surface, in its bonds and beneath it. From the lowest, 400 more were tried on another learned potential. The lowest structures on like materials and with other added elements were also tried here, first on a learned potential. The surface's own atoms could move, but none was added or lost. A structure didn't count if a molecule had come off (but for a hydride that hydrogen bonds hold), if two like added atoms had bonded, if one lay among the held atoms, or if it stood over 6 Å above the starting top. DFT calculated 20 of them and relaxed 12, with PET-MAD-S choosing the optimiser's steps. The lowest in this cell needn't be the real surface's form, nor one that it can reach.", "known_errors": "This kind's check against measurements passed for structures, and missed for energies and levels. In r²SCAN+rVV10, 25 bond lengths of adatoms on metals, Si and Ge were off by a mean 1.3% (0.03 Å), and the commonest site was right in all 30 layers, though for I on Ni(100) the lowest structure was a rebuilt one, and not the measured overlayer. It overbound H, O, Cl and I on metals by a mean 12% of the bond to the free atom (0.41 eV in 14 cases, against a mark of 8%), and by 28% in the four with a halogen. On those 14, rev-vdW-DF2 erred by 12% and RPBE by 5%. They take the lowest calculated coverage, which can be below the measured one. In r²SCAN+rVV10, eight changes of a work function, ionisation energy or electron affinity were off by a mean 38% (0.51 eV, against a mark of 25%), and 11 of 12 measured signs were right. The largest error was 87% (2.6 eV), for O on diamond, where the search found a rebuilt layer that the real surface needn't have. No binding energy was checked on a semiconductor. Against nine measured enthalpies of reactions among main-group gases, the bare electronic energies were off by a mean 2% (0.16 eV) in r²SCAN+rVV10, 8% in RPBE, 5% in rev-vdW-DF2 and 2% in HSE06. Against four of tungsten's fluorides, which also lack spin–orbit coupling, r²SCAN+rVV10 overbound by a mean 7% (0.9 eV). Removal energies haven't been checked against measurements, and aren't etch rates. They can jump by several eV between coverages, with how well the hole heals. Of about 1,600 whose remaining atoms another calculation also reached, a fifth were over 10% lower with the rest in its lowest known form. RPBE's removal energies can be far below the others'. In one test each on Si, TiN and HfO₂, relaxing the slabs in RPBE at its own volume raised them by 1, 5 and 19% (up to 0.65 eV), which closed under a fifth of that difference. A second search, twice as hard and from another seed, ended over 0.05 eV a cell above or below the first in 3 of 78 plain overlayers, and in 33 of 76 rebuilt layers. Those 33 differed by a median 3% of the mean reaction energy (0.04 eV), and four by over 10%. On the same structures and one k-point, VASP differed from our DFT code by a mean 0.7% in both 173 reaction energies (0.01 eV) and 100 removal energies (0.03 eV). Lower structures can still have been missed. A rebuilt layer's shift of levels depends on the structure that its search ended in, which all the methods share. In 76 such layers a second search moved it by a mean 22% (0.24 eV) in r²SCAN+rVV10, and by up to 2 eV, with a change of sign. It moved 78 plain overlayers' shifts by a mean 4%, and seven of those by 0.05 to 0.5 eV.", "lowest_structure_in_r²SCAN+rVV10": "Back bonds broken in the cell: 4. Added atoms that lie beneath a neighbour: 0. Atoms other than H, N, O, S and halogens that lie over 1.2 Å from the starting places that they best match: 3 Ge (up to 2.2 Å).", "reaction_energies_eV (negative is downhill)": [{"reaction": "1/2 H₂(g) → H(surface)", "mean_from_the_starting_surface": {"r²SCAN+rVV10": -0.29, "RPBE": -0.09, "rev-vdW-DF2": -0.16, "HSE06": -0.28}, "methods_on_its_sign": "they agree", "mean_from_12_to_16_in_the_cell": {"r²SCAN+rVV10": 0.15, "RPBE": 0.26, "rev-vdW-DF2": 0.2, "HSE06": 0.16}}, {"reaction": "H(g) → H(surface)", "mean_from_the_starting_surface": {"r²SCAN+rVV10": -2.63, "RPBE": -2.38, "rev-vdW-DF2": -2.59, "HSE06": -2.54}, "methods_on_its_sign": "they agree"}], "taking_off_an_atom": {"about": "The energy to take one atom of the surface into the gas, alone or with ligands from within 5 Å. PET-MAD-S ranked up to 12 unlike atoms that have enough within that reach, mostly with only their own and the nearest others, and DFT relaxed what the easiest of those left behind. That had no further search, so each value is an upper bound on its reaction's energy in this cell. A lone atom was taken from a modified site. Bonds and moves are net changes, since a like atom can drop into the hole. Only these products were tried.", "from_this_surface": [{"leaves_as": "GeH₃(g)", "its_unpaired_electrons_in_r²SCAN+rVV10": 1, "energy_eV": {"r²SCAN+rVV10": 2.74, "RPBE": 2.17, "rev-vdW-DF2": 2.69, "HSE06": 2.57}, "methods_on_the_sign": "they agree", "bonds_cut": {"Ge–Ge": 1}, "its_ligands": "It had 3 of its 3 ligands already.", "atoms_tried": 12, "largest_move_of_the_rest_Å": 0.9}, {"leaves_as": "GeH₂(g)", "its_unpaired_electrons_in_r²SCAN+rVV10": 0, "energy_eV": {"r²SCAN+rVV10": 2.3, "RPBE": 1.66, "rev-vdW-DF2": 2.05, "HSE06": 1.99}, "methods_on_the_sign": "they agree", "bonds_cut": {"Ge–H": 1, "Ge–Ge": 1}, "net_bonds_gained_by_the_rest": {"Ge–H": 1}, "its_ligands": "It had 2 of its 2 ligands already.", "atoms_tried": 12, "largest_move_of_the_rest_Å": 1.86}, {"leaves_as": "GeH₄(g)", "its_unpaired_electrons_in_r²SCAN+rVV10": 0, "energy_eV": {"r²SCAN+rVV10": 1.2, "RPBE": 0.38, "rev-vdW-DF2": 0.88, "HSE06": 0.95}, "methods_on_the_sign": "they agree", "bonds_cut": {"Ge–Ge": 1, "Ge–H": 1}, "net_bonds_gained_by_the_rest": {"Ge–H": 1}, "its_ligands": "It had 3 of its 4 ligands, and took 1 from other atoms.", "atoms_tried": 12, "largest_move_of_the_rest_Å": 1.03, "with_the_rest_in_its_lowest_known_form": {"about": "Another calculation reached a lower structure of the remaining atoms, from another starting surface on the same held atoms. Getting there from this one may take several hops, which weren't calculated.", "energy_eV": {"r²SCAN+rVV10": 0.28, "RPBE": -0.28, "rev-vdW-DF2": 0.24, "HSE06": -0.02}}}], "from_the_starting_surface": [{"leaves_as": "Ge(g)", "its_unpaired_electrons_in_r²SCAN+rVV10": 2, "energy_eV": {"r²SCAN+rVV10": 5.17, "RPBE": 4.04, "rev-vdW-DF2": 4.58, "HSE06": 4.93}, "methods_on_the_sign": "they agree", "bonds_cut": {"Ge–Ge": 3}, "atoms_tried": 4, "largest_move_of_the_rest_Å": 0.74}]}, "the_modified_layer": {"about": "All in r²SCAN+rVV10, as means over each group. For the surface's own atoms, two numbers are the values before and after the modification. Bonds are judged by distance. A back bond joins two of the starting surface's atoms, other than H and terminal groups, and counts as broken once it's 25% longer or another atom has gone into it. ICOHP (more negative for a stronger covalent bond, and not a bond energy) and the bond order ICOBI come from our DFT code's own, still provisional projection, and compare only between bonds of the same elements. Bader's charges are left out where their basins are in doubt. Löwdin's depend on the projection, and show only trends.", "added_atoms": [{"atoms": "16 H, bonded to 1 Ge", "height_over_those_Å": 0.86, "Bader_charge_e": -0.31, "Löwdin_charge_e": -0.03, "H–Ge": {"length_Å": 1.532, "ICOHP_eV": -6.03, "ICOBI": 0.94}}], "lowest_and_highest_added_atom_over_the_starting_top_Å": [-0.79, 2.81], "mean_distance_to_the_nearest_like_added_atom_Å": {"H": 2.3}, "the_surface's_atoms": [{"atoms": "5 Ge, bonded to 1 H of the added atoms", "rise_Å": 0.07, "Bader_charge_e": [0.01, 0.3], "change_of_Löwdin_charge_e": 0.01, "back_bonds_an_atom": {"before": 3.4, "kept": 3.0, "broken": 0.4}, "kept_back_bonds": {"to": "Ge", "length_Å": [2.483, 2.446], "ICOHP_eV": [-4.96, -5.23], "ICOBI": [0.892, 0.91]}}, {"atoms": "4 Ge, bonded to 2 H of the added atoms", "rise_Å": 0.12, "Bader_charge_e": [0.07, 0.63], "change_of_Löwdin_charge_e": 0.11, "back_bonds_an_atom": {"before": 3.0, "kept": 2.0, "broken": 1.0}, "kept_back_bonds": {"to": "Ge", "length_Å": [2.484, 2.426], "ICOHP_eV": [-4.97, -5.33], "ICOBI": [0.89, 0.925]}}, {"atoms": "1 Ge, bonded to 3 H of the added atoms", "rise_Å": 1.46, "Bader_charge_e": [0.1, 0.98], "change_of_Löwdin_charge_e": 0.36, "back_bonds_an_atom": {"before": 3.0, "kept": 1.0, "broken": 2.0}, "kept_back_bonds": {"to": "Ge", "length_Å": [2.529, 2.426], "ICOHP_eV": [-4.66, -5.3], "ICOBI": [0.932, 0.949]}}], "broken_back_bonds_in_the_cell": 4}, "levels_eV": {"about": "The edges are the highest filled and lowest empty levels on the mesh, from the vacuum over the top face. The whole slab's are often states of its untreated back. They are a thin slab's, which may be surface states, and aren't the bulk's ionisation energy or electron affinity.", "edges": {"r²SCAN+rVV10": {"before": {"whole_slab": [-4.97, -4.65]}, "after": {"whole_slab": [-4.91, -3.27]}}, "HSE06": {"before": {"whole_slab": [-5.07, -4.41]}, "after": {"whole_slab": [-5.1, -3.1]}}}, "rise_of_the_vacuum_level_over_the_held_atoms'_potential": {"r²SCAN+rVV10": -0.22, "RPBE": -0.09, "rev-vdW-DF2": -0.08, "HSE06": -0.14}}, "other_structures": {"others_that_r²SCAN+rVV10_relaxed_to_within_0.01_to_0.2_eV_a_cell": 0}, "structure": {"about": "Relaxed in r²SCAN+rVV10, in Cartesian Å, and without its 48 deepest atoms.", "cell": [[11.313, 0.0, 0.0], [0.0, 11.313, 0.0], [0.0, 0.0, 29.0]], "added": ["H 0.88 10.67 14.48", "H 0.82 8.58 13.16", "H 2.75 10.13 12.95", "H 8.65 8.32 12.71", "H 5.90 5.42 12.70", "H 11.13 5.79 12.70", "H 9.03 2.33 12.56", "H 3.41 2.24 12.56", "H 5.08 0.64 12.51", "H 10.39 0.84 12.18", "H 6.80 10.24 12.04", "H 1.70 3.93 12.01", "H 7.31 3.95 11.94", "H 4.35 7.01 11.65", "H 2.13 7.89 10.93", "H 3.47 9.10 10.89"], "others": ["Ge 1.24 10.05 13.14", "Ge 0.04 11.24 11.40", "Ge 2.70 2.94 11.40", "Ge 5.82 11.23 11.39", "Ge 8.34 2.98 11.37", "Ge 5.40 5.93 11.35", "Ge 9.00 7.94 11.26", "Ge 10.75 6.15 11.25", "Ge 4.24 4.24 10.03", "Ge 1.42 1.40 10.02", "Ge 7.11 1.42 10.00", "Ge 7.11 7.03 10.00", "Ge 9.96 9.82 9.99", "Ge 9.85 4.28 9.99", "Ge 4.34 9.96 9.97", "Ge 1.29 7.03 9.97", "Ge 0.00 2.84 8.63", "Ge 8.51 11.28 8.62", "Ge 2.80 5.64 8.61", "Ge 5.66 2.82 8.61", "Ge 2.85 0.01 8.59", "Ge 5.71 8.49 8.59", "Ge 8.43 5.61 8.51", "Ge 0.04 8.51 8.50"]}, "beyond_DFT": {"method": "The RPA is exact exchange and the random-phase approximation's correlation on PBEsol's orbitals, in our DFT code, as single points without spin on the r²SCAN+rVV10 structures, and rSE adds renormalised single excitations. The slabs have one shifted k-point, or 2×2 where that needed a large correction, and 10 Å or more of vacuum, and the response a cutoff of 200 eV, with our DFT code's own corrections for the mesh and that cutoff. A 2×2 mesh moved three such energies by at most 2%, and six with large corrections by 1 to 22% (about 0.02 eV at most). 400 eV moved three on Si(100) by about 1%. These values haven't been checked against measurements.", "k_mesh": "1×1", "reaction": "1/2 H₂(g) → H(surface)", "mean_from_the_starting_surface_eV": {"RPA": -0.21, "RPA+rSE": -0.26}}, "run_times": ["r²SCAN+rVV10 relaxation of the starting surface in our DFT code, with other functionals' single points (72 atoms): 644 s on 16 vCPUs (AMD EPYC).", "r²SCAN+rVV10 relaxations of a gas in our DFT code, with other functionals' single points, 6 runs (1 to 5 atoms): 29 to 498 s each on 8 vCPUs (AMD EPYC, Intel Xeon).", "r²SCAN+rVV10 relaxations with the treatment undone, in our DFT code (72 atoms): 652 s on 16 vCPUs (Intel Xeon 6975P-C).", "r²SCAN+rVV10 relaxations of the surfaces that products leave behind, in our DFT code, with other functionals' single points, 2 runs (71 to 84 atoms): 2,861 to 3,213 s each on 16 vCPUs (AMD EPYC, Intel Xeon).", "HSE06 single points in our DFT code, from r²SCAN+rVV10's states, 2 runs (71 to 88 atoms): 132 s each on one H200.", "basin hopping on the learned potentials PET-MAD-XS and PET-MAD-S (1.6), 2 runs (88 atoms): 2,723 to 2,930 s each on 16 vCPUs (AMD EPYC).", "random changes to structures, with no calculation, 2 runs: 5 to 6 s each on 4 vCPUs (AMD EPYC).", "relaxations with a learned potential, and not DFT, 4 runs (88 atoms): 1 to 28 s each on one shared H100.", "r²SCAN+rVV10 relaxations of a coverage's candidates in our DFT code, with other functionals' single points (88 atoms): 3,639 s on 16 vCPUs (Intel Xeon).", "a look for atoms to remove, on the learned potential PET-MAD-S (1.6): 44 s on 16 vCPUs (Intel Xeon).", "the RPA on PBEsol's orbitals, in our DFT code (88 atoms): 59 s on one H200.", "the RPA on PBEsol's orbitals, in our DFT code, 2 runs (2 to 72 atoms): 11 to 67 s each on one H100."]}